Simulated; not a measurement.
{"formula": "BeGeN2", "space_group": "I-42d", "property": "point defect", "of": {"defect": "Ge on Be's site"}, "method": {"name": "r²SCAN supercell at one k-point, searched from several starting structures in PBEsol, corrected for its size, and set against HSE06's band edges", "program": "VASP 6.6.1, with our DFT code for the band edges and the permittivity, and pydefect 0.10.1 for the correction"}, "notes": ["Charges from +2 to 0 were calculated, in a supercell of 96 atoms whose images lie 9.8 Å apart. There, at one mean-value k-point, away from Γ, VASP relaxed eight defect structures with PBEsol, and then, with r²SCAN, the best at each charge that the defect held. A relaxation stops, often at its first step in the second functional, once it is predicted to gain under 4 meV more in the first or 8 meV in the second, and that gain is counted. One that runs out of steps may have up to 50 meV left. The size correction (after Kumagai and Oba) uses a static permittivity of 8.9 to 9.5 by axis.", "The remaining notes are on the crystal's structure and ground state.", "The gap in r²SCAN is typically 20 to 30% too narrow, by our tests."], "caution": "Some of these results are doubtful; see the notes after them.", "values": {"host_band_gap_eV": 4.46, "stable_charges": [2, 0], "further_charges_may_be_stable": true, "transition_levels": [{"charges": "+2/0", "above_valence_band_eV": 3.64, "below_conduction_band_eV": 0.82}], "formation_energy_with_fermi_level_at_valence_band_top_eV": {"+2": -2.17, "0": 5.12}, "formation_energy_with_fermi_level_in_mid_gap_eV": 2.29, "growth_for_these_energies": {"chemical_potentials_from_elements_at_0_K_eV": {"Ge": 0.0, "Be": -1.52}, "in_equilibrium_with": ["elemental Ge", "solid Be₃N₂ from the Materials Project"]}}, "structure": {"cell": {"a": 4.177, "c": 8.429}, "sites": [["Be", "4a", 0, 0, 0], ["Ge", "4b", 0, 0, 0.5], ["N", "8d", 0.2321, 0.25, 0.125]], "relaxed_in": "r²SCAN", "starting_structure": "a calculated one from the Alexandria database"}, "ground_state": {"method": "r²SCAN", "program": "our DFT code", "energy_above_hull_meV_per_atom": 0, "magnetic_order": "none"}, "notes_on_the_results": {"notes": ["Aligned by the mean electrostatic potential, HSE06's valence-band top lies 0.60 eV below r²SCAN's, and its conduction-band bottom 0.07 eV above r²SCAN's, whose gap is 3.79 eV with the supercell's settings. Unless it is said below, a deep level stays put while those edges move, so its depth changes by that edge's shift.", "The level (+2/0) is where those two charges cross, but the charge +1 may be stable between them, since the search for a trapped electron found only one that has at most a quarter of its orbital on any one atom, and whose depth this method can't give. Such a carrier can still be a small polaron that one atom shares with its neighbours. By r²SCAN or r²SCAN+rVV10, with the self-interaction taken out, most that we examined had over two thirds of their orbital on seven atoms. The charge of 0 may not be stable at all, since the state at a charge of +1 may lie lower.", "At a charge of +2, it has 4 N at 1.85 Å, where Be had 4 N at 1.77 Å. At a charge of 0, it has 4 N at 1.90 to 2.08 Å, where Be had 4 N at 1.77 Å, and lies 0.4 Å off the site.", "By these energies the crystal can't form from N₂ at 1000 K and 1 bar (−1.03 eV for N), so the growth that needs the least of that gas is taken, whether or not it is the best.", "No run was made at a negative charge, since the search stops where PBEsol shows no level of the defect's own for more electrons, so such a state isn't ruled out.", "These further numbers aren't settled. A state at a charge of +1 isn't counted, since a carrier might trap itself more deeply. If it is counted, then by r²SCAN's own states, at +2, +1 and 0, the metastable (+2/+1) lies 0.73 eV below the conduction-band bottom. At a charge of +1 the search for a trapped electron found one that is bound by 1.06 eV, but only 23% of it lies on its leading atom. The distortion that traps the electron costs 1.37 eV, so that its light would peak at 2.03 eV.", "With the Fermi level less than 1.08 eV above the valence-band top its energy is below zero, so it would form until it had pushed the Fermi level back.", "Only the nearest neighbours are listed, so longer bonds may be left out. HSE06 often makes so wide a gap too narrow, by a few tenths of an eV or, in the widest, by over 2 eV, so levels may lie further from one edge or both than is given, and one just inside the true gap may be missed. The edges' error also passes into the formation energies of charged states, and of those with a shallow or localised carrier.", "Another form of this crystal is 3 meV per atom lower, so this one may be unstable to a distortion that this supercell can't hold."], "on_the_method": {"known_error": "This sort of defect wasn't checked systematically, but donors' levels deeper than 0.1 eV were 0.4 eV from measured ones on average, and anion vacancies' 0.6 eV; formation energies were 0.5 eV off for Schottky and Frenkel pairs, nearly all in halides, and a like calculation of neutral oxygen vacancies was 0.8 eV off."}}, "run_times": {"this_property": ["Our DFT code, r²SCAN single point (8 atoms, 128 k-points): 6 s on 4 vCPUs (AMD EPYC).", "Our DFT code, HSE06 single point with band energies (8 atoms, 75 k-points, bands at 1 k-point): 10 s on 16 vCPUs (AMD EPYC).", "Our DFT code, r²SCAN single point with band energies (8 atoms, 245 k-points, bands at 4 k-points): 4 s on 4 vCPUs (AMD EPYC).", "Our DFT code, r²SCAN DFPT Γ-point phonons, permittivity and Born charges with their ground state (8 atoms, 128 k-points, further k-points of its own for the field's response): 21 s on 4 vCPUs (AMD EPYC).", "pydefect, finite-size charge corrections, 12 runs: 2 to 6 s each on 4 vCPUs (AMD EPYC), summing to 38 s.", "Its runs, timed or not, include those on the perfect crystal, and any on an element, but not those behind its hull of competing phases."]}}